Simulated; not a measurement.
{"formula": "Ca2PdZn3", "space_group": "R-3m", "property": "Bader charges", "method": {"name": "r²SCAN, with Bader's analysis of the density", "program": "our DFT code", "known_error": "In our tests on over 100 crystals, our DFT code's and VASP's mean charges of an element differed by 0.01 e in the median, and by about 0.3 e at most, in perchlorates, where our DFT code's match a calculation with all the electrons."}, "notes": ["A Bader charge is not an oxidation state: in a salt it's usually smaller, and in an alloy it also counts how the atoms share the space.", "Our own script averages the atoms' charges, and gives any maximum of the density on a bond between two like atoms of a non-metal or metalloid to those atoms.", "Electrons between the atoms, as in an electride, count as an atom's unless the density has a maximum there."], "structure": {"cell": {"a": 5.407, "c": 13.603}, "sites": [["Ca", "6c", 0, 0, 0.3741], ["Pd", "3a", 0, 0, 0], ["Zn", "9d", 0.5, 0, 0.5]], "relaxed_in": "r²SCAN", "starting_structure": "a calculated one from the Alexandria database"}, "values": {"mean_charges_e": {"Ca": 1.31, "Pd": -1.16, "Zn": -0.49}, "mean_basin_volumes_Å3": {"Ca": 14.2, "Pd": 25.4, "Zn": 20.4}}, "ground_state": {"method": "r²SCAN", "program": "our DFT code", "energy_above_hull_meV_per_atom": 36, "magnetic_order": "none"}, "notes_on_the_results": {"notes": ["The remaining notes are on the crystal's structure and ground state.", "The crystal's relaxation began in space group C2/m with 6 atoms in the primitive cell, and ended within 0.03 Å of the higher symmetry of space group R-3m."]}, "run_times": {"this_property": ["Our DFT code, r²SCAN single point with Bader charges (6 atoms, 9×9×9 k-mesh): 16 s on 4 vCPUs (AMD EPYC)."]}}